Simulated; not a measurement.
{"step": "CH3C(CH)NCCHN* → CH3C(CH)NC* + HCN*", "face": "CoSi(100)", "about": "Part of a network of reactions for the thermal atomic layer deposition of CoSi on itself. The slab was cut from the crystal at rev-vdW-DF2's lattice (a = 4.419 Å), and is 7.5 Å thick, with its lowest 50% of atoms held and Co and Si outermost. In rev-vdW-DF2 it had the lowest surface energy, by only 1 to 3%, of 29 endings of 6 low-index faces that aren't polar, each in its smallest cell, at chemical potentials midway between those of the film's equilibria with its two neighbouring solids. In rev-vdW-DF2's tests of this slab with Cl, CO and an adatom, a finer k-mesh than the energies' moved an energy of adsorption by up to 0.008 eV (0.5%), a wider cell (where the site was the same) by 0.005 eV (0.3%), and more held layers by 0.01 eV (0.7%), where the percentages are of those energies' mean size. The clean slab has no moment in rev-vdW-DF2, but r²SCAN+rVV10 has a magnetic state that is 20 meV an atom lower, which isn't used.", "method": "Plane-wave PAW DFT in our DFT code. rev-vdW-DF2 made the structures and vibrations, from starts that learned potentials proposed, and r²SCAN+rVV10, optB88-vdW and RPBE are single points on those structures. optB88-vdW is close kin to rev-vdW-DF2, so their agreement shows little, and RPBE has no dispersion, so it binds large fragments too weakly. A star marks what is adsorbed. Each fragment is alone in its cell on a clean face, where a film that grows is crowded and rough. Energies are electronic, with no zero-point energy unless they say so. The slab is Co48Si48, with its lowest 48 atoms held, in a cell of 1.17 nm² by 25 Å, with a dipole correction. Its k-mesh is 2×2 shifted for structures and 3×3 for energies, which are extrapolated from a Gaussian smearing of 0.2 eV. Each energy had a search for lower electronic states. rev-vdW-DF2's also tested for a magnet, and the other methods have spin only where it found one. Wavenumbers are with the slab held still, so by the reduced mass the stretch of a bond to one of its atoms is too low, by up to about half where that atom is much the lighter. Reactants and products are each at their lowest found, and apart, from runs that aren't among those timed here. Atoms count as bonded within 1.22 times the sum of their covalent radii plus 0.1 Å, and hollows of different stacking aren't told apart.", "search": "The learned potential PET-MAD began 18 scans and 40 guesses with the bonds half made, and refined the lowest, which it also tried at 24 other places. Another learned potential climbed from 32 copies of the lowest tops. DFT tried 3 of the lowest paths, and a lower one may exist. Moves between sites and conformers are taken to be faster than the step. One calculator jumped between all these structures, which is the likely cause of any warning on its trajectory's energy.", "known_errors": ["Against 15 barriers of small molecules on Ru, Rh, Ir and NiAl, derived from measurements (three are those of functionals that match molecular beams, one of them RPBE), the mean absolute error was 0.41 eV (46% of the mean size) in rev-vdW-DF2, 0.50 (55%) in r²SCAN+rVV10, 0.35 (39%) in optB88-vdW and 0.16 (18%) in RPBE. On average rev-vdW-DF2 put the 7 from the gas 0.56 eV (77%) too low, the 5 splittings on the surface 0.29 eV (31%) too low and the 3 recombinations 0.28 eV (22%) too high. In rev-vdW-DF2, 29 differences between them of over 0.2 eV (0.87 on average) were 58% off, and 86% had the right sign. So rev-vdW-DF2 missed our pass mark (0.2 eV and 25%, with differences under 50% off and 85% right in sign). RPBE met it. Trends between faces are barely tested. No measured case had a halogen, a precursor or a large ligand, or was on Mo or a silicide.", "A random 162 steps were searched again on PET-MAD alone, about three times as hard and from another seed. In rev-vdW-DF2 its top was over 0.1 eV lower (about 14% of a typical barrier) in 24, and that much higher in 11. Only 10 of the lower ones were converged saddles that lead to the products, and those were at most 0.5 eV lower.", "As a test of the program alone, VASP made r²SCAN+rVV10 single points on the same structures for 1099 steps of smaller fragments without spin. Its barriers differed from our DFT code's by a mean 0.004 eV (0.6% of their mean size), and by at most 0.03."], "outcome": "The top is a saddle that was converged on DFT's forces, with a negative curvature along its mode. DFT relaxations from its two sides gave the structures before and after it. Those could stop at 0.05 eV/Å, so either may be a shelf and no true minimum.", "top_above_the_reactants_eV": {"rev-vdW-DF2": 1.15, "r²SCAN+rVV10": 1.18, "optB88-vdW": 1.2, "RPBE": 1.08, "range": "0.12 eV, 10% of their mean size (0.05 eV without RPBE)"}, "reaction_energy_eV": {"rev-vdW-DF2": 0.26, "r²SCAN+rVV10": 0.21, "optB88-vdW": 0.19, "RPBE": -0.03, "range": "0.29 eV, 168% of their mean size (0.07 eV without RPBE)", "signs": "too near zero to tell"}, "rates": {"about": "By transition-state theory, at kT/h over the highest in free energy of the top and the two sides, with no tunnelling, diffusion or count of equivalent paths. Where two fragments meet, a constant is per site, and is to be multiplied by both coverages. The adsorbate's atoms vibrate harmonically on a rigid slab, with imaginary modes and those under 50 cm⁻¹ raised to that, which understates the entropy of what is loosely bound.", "°C": [200, 300, 400], "forward": {"rev-vdW-DF2_zero_point_change_to_the_top_eV": -0.09, "rev-vdW-DF2_prefactor_over_the_top_at_300_°C_per_s": "2.1e+13", "log10_rate_constant_per_s": {"rev-vdW-DF2": [1.9, 4.0, 5.5], "r²SCAN+rVV10": [1.6, 3.7, 5.2], "optB88-vdW": [1.4, 3.5, 5.1], "RPBE": [2.7, 4.6, 6.0], "range": [1.3, 1.1, 0.9], "range_without_RPBE": [0.5, 0.5, 0.4]}}, "backward": {"rev-vdW-DF2_zero_point_change_to_the_top_eV": -0.01, "rev-vdW-DF2_prefactor_over_the_top_at_300_°C_per_s": "2.9e+12", "log10_rate_constant_per_s": {"rev-vdW-DF2": [3.1, 4.7, 5.8], "r²SCAN+rVV10": [2.2, 4.0, 5.2], "optB88-vdW": [1.8, 3.6, 4.9], "RPBE": [0.7, 2.8, 4.2], "range": [2.4, 1.9, 1.6], "range_without_RPBE": [1.3, 1.1, 0.9]}}}, "in_rev-vdW-DF2": {"apart": {"CH3C(CH)NCCHN*": "C to 1 Co and 1 Si; C to 1 Co (×2); N to 2 Co and 1 Si", "HCN*": "C to 1 Co; N to 1 Co and 1 Si", "CH3C(CH)NC*": "C to 1 Co (×2); C to 1 Co and 1 Si"}, "along_the_path": {"before": {"eV_against_the_top_on_the_structures_mesh": -1.12, "parting_C9–C10_Å": 1.46, "bonded": "C to 1 Co and 1 Si; C to 1 Co (×2); N to 2 Co and 1 Si"}, "top": {"eV_against_the_top_on_the_structures_mesh": 0.0, "parting_C9–C10_Å": 1.96, "bonded": "C to 1 Co and 1 Si; C to 2 Co and 1 Si; C to 2 Co; N to 1 Co and 1 Si"}, "after": {"eV_against_the_top_on_the_structures_mesh": -0.77, "parting_C9–C10_Å": 3.12, "bonded": "C to 1 Co and 1 Si; C to 1 Co (×2); C to 2 Co and 1 Si; N to 1 Co and 1 Si"}}, "at_the_top": {"bonds_to_the_slab_Å": {"C1–Si(s)": [1.89], "C1–Co(s)": [2.05], "C9–Co(s)": [1.85, 1.99], "C9–Si(s)": [2.4], "C10–Co(s)": [2.06, 2.07], "N12–Si(s)": [1.78], "N12–Co(s)": [1.97]}, "own_bonds_Å": {"C1–C3": 1.43, "C3–C4": 1.5, "C3–N8": 1.32, "N8–C9": 1.29, "C10–N12": 1.35}, "bader_charge_e": -2.24, "bader_charges_e": {"C1": -0.82, "C3": 0.57, "C4": 0.03, "N8": -1.26, "C9": 0.26, "C10": 0.19, "N12": -1.4}, "work_function_eV": {"clean": 4.79, "with_it": 4.5}, "d_band_centre_of_the_bonded_atoms_when_clean_eV": -1.12, "largest_move_of_a_slab_atom_Å": 0.36, "wavenumbers_cm-1": "388i 66 83 140 220 256 273 286 306 380 412 456 503 548 594 614 657 775 857 881 974 1002 1119 1138 1206 1282 1330 1353 1425 1432 1473 2942 2981 2984 2998 3051", "structure_Å": "C1 0.00 0.00 1.63; H2 0.59 0.78 2.13; C3 -0.46 -1.02 2.53; C4 0.06 -1.06 3.94; H5 1.15 -0.97 3.96; H6 -0.25 -1.99 4.44; H7 -0.35 -0.20 4.51; N8 -1.34 -1.94 2.17; C9 -1.97 -2.07 1.05; C10 -3.56 -0.92 1.22; H11 -3.29 -0.23 2.03; N12 -4.60 -1.77 1.32; Si(s) -1.00 0.64 0.16; Co(s) 1.13 -0.55 0.02; Co(s) -2.52 -1.05 -0.56; Si(s) -0.40 -2.05 -0.76; Co(s) -2.02 -3.55 -0.06; Co(s) -5.15 -0.42 0.00; Si(s) -4.27 -2.96 0.03"}}, "run_times": ["a search for a fragment's poses with the learned potential PET-MAD (108 atoms): 956 s on 16 vCPUs (AMD EPYC).", "a search for a step's saddles with the learned potential PET-MAD (108 atoms): 894 s on 16 vCPUs (AMD EPYC).", "rev-vdW-DF2 search for a saddle and its ends in our DFT code, with the learned potential PET-MAD choosing the steps, 2 runs (108 atoms): 417 to 1,106 s each on 16 vCPUs (Intel Xeon).", "rev-vdW-DF2 relaxation of a slab in our DFT code (96 atoms): 26 s on 16 vCPUs (AMD EPYC).", "rev-vdW-DF2 single point on a slab in our DFT code, with a search for lower electronic states, 3 runs (96 to 108 atoms): 18 to 468 s each on 16 vCPUs (AMD EPYC).", "r²SCAN+rVV10 single point on a slab in our DFT code, with a search for lower electronic states, 2 runs (96 to 108 atoms): 152 to 173 s each on 16 vCPUs (AMD EPYC).", "optB88-vdW single point on a slab in our DFT code, with a search for lower electronic states, 2 runs (96 to 108 atoms): 42 to 57 s each on 16 vCPUs (AMD EPYC).", "RPBE single point on a slab in our DFT code, with a search for lower electronic states, 2 runs (96 to 108 atoms): 36 to 50 s each on 16 vCPUs (AMD EPYC).", "searches for saddles and their ends with a learned potential, and not DFT (108 atoms): 25 s on one shared H100.", "rev-vdW-DF2 force constants of an adsorbate by finite differences in our DFT code, 2 runs (108 atoms): 603 to 761 s each on 16 vCPUs (AMD EPYC)."]}